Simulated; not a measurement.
{"formula": "TiSb3S8", "space_group": "R-3m", "property": "relaxed structure and formation energy", "method": {"name": "r²SCAN+rVV10", "program": "dft", "known_error": "On layered crystals in our tests, it missed measured formation enthalpies by 0.08 eV per atom and volumes by 1.9% on average. Its competing phases and elements may have used one too. Put on one zero, their energies agreed within 0.13 meV per atom in nine of ten, but about one magnetic run in fifty ended in another state."}, "notes": ["The values with spin–orbit coupling rest on a further run, with no atom moved. All the others leave it out.", "The hull is built from a list of measured and predicted phases of these elements, in the same method. Most of those were relaxed by a learned potential and then loosely by DFT, which in a few left the potential's cell as it was.", "In our tests the cohesive energies of 22 transition metals missed by 0.4 eV per atom on average, and a compound carries its elements' errors in proportion.", "The states at the Fermi level are averaged over about 0.1 eV.", "A label such as S1 counts that element's sites, in the structure's order.", "Our list of phases has no other structure of this formula, so none was compared."], "values": {"formation_energy_eV_per_atom": -0.525, "energy_above_hull_meV_per_atom": 61, "cohesive_energy_eV_per_atom": 3.68, "band_gap_eV": 0.0, "states_at_fermi_level_per_eV_per_atom": 0.26, "unenhanced_sommerfeld_coefficient_mJ_per_K2_per_mol_of_atoms": 0.6, "density_g_per_cm3": 4.05, "volume_Å3_per_atom": 22.86, "magnetic_order": "none", "formation_energy_with_spin_orbit_eV_per_atom": -0.518, "band_gap_with_spin_orbit_eV": 0.0, "states_at_fermi_level_with_spin_orbit_per_eV_per_atom": 0.25, "dimensions_of_bonding": 2, "is_polar": false, "nearest_neighbours_Å": {"Ti–S": 2.45, "Sb–S": 2.6}, "neighbours": {"Ti": "6 S at 2.45 Å [TiS₆ octahedron]", "Sb": "6 S (4 at 2.60 and 2 at 2.62 Å) [SbS₆ octahedron, angles 84 to 96°]", "S1": "3 Sb at 2.62 Å", "S2": "1 Ti at 2.45 Å and 2 Sb at 2.60 Å"}, "shortest_distances_of_other_pairs_Å": {"Ti–Sb": 3.66, "Sb–Sb": 3.66}, "lowest_mixture_of_other_formulas": [{"formula": "Sb2S3", "space_group": "Pnma", "share_of_atoms": 0.625, "formation_energy_eV_per_atom": -0.319, "structure_is_from": "the Materials Project"}, {"formula": "TiS3", "space_group": "P2_1/m", "share_of_atoms": 0.333, "formation_energy_eV_per_atom": -1.161, "structure_is_from": "the Materials Project"}, {"formula": "S", "share_of_atoms": 0.042}], "energy_above_that_mixture_meV_per_atom": 61}, "structure": {"cell": {"a": 7.314, "c": 17.761}, "sites": [["Ti", "3a", 0, 0, 0], ["Sb", "9e", 0.5, 0, 0], ["S", "6c", 0, 0, 0.2459], ["S", "18h", 0.1576, 0.8424, 0.0801]], "relaxed_in": "r²SCAN+rVV10", "before_relaxation": {"source": "a calculated one from the Alexandria database", "space_group": "C2/m", "cell": {"a": 12.753, "b": 7.392, "c": 8.104, "beta": 122.08}, "sites": [["Ti", "2a", 0, 0, 0], ["Sb", "2b", 0, 0.5, 0], ["Sb", "4e", 0.25, 0.25, 0], ["S", "4i", 0.2271, 0, 0.208], ["S", "4i", 0.256, 0, 0.7724], ["S", "8j", 0.0083, 0.2348, 0.7921]]}}, "notes_on_the_results": {"notes": ["DFT reaches this structure both by itself and after a learned potential has taken the relaxation's first steps. No distortion of lower symmetry was looked for, except any that an order of spins or orbitals brings, so the crystal may be unstable against one.", "The crystal's relaxation began in space group C2/m with 12 atoms in the primitive cell, and ended within 0.03 Å of the higher symmetry of space group R-3m.", "Through its 6 S, Ti shares edges with 6 Sb. Through its 6 S, Sb shares edges with 2 Ti and 4 Sb.", "The strongest bonds, judged by their lengths, form layers, and the shortest contact between those is S–S at 3.56 Å.", "The formation energy is relative to ω-Ti (lower in r²SCAN+rVV10 than its usual form), rhombohedral Sb and orthorhombic S₈.", "No lower state came from starting with parallel or opposed spins."]}, "run_times": {"relaxation_and_ground_state": ["The learned potential PET-MAD, first guess at the structure, which DFT may not use (12 atoms): 26 s on 4 vCPUs (AMD EPYC).", "r²SCAN+rVV10 single point, 4 runs (12 atoms): from 10 s (5×5×5 k-mesh, light settings) to 15 s (3×3×3 k-mesh, spin-polarised) on 4 vCPUs (AMD EPYC), summing to 50 s.", "r²SCAN+rVV10 single point, 6 runs (spin-polarised, light settings): from 7 s (12 atoms, 5×5×5 k-mesh) to 15 s (24 atoms, 64 k-points) on 16 vCPUs (AMD EPYC), summing to 59 s.", "r²SCAN+rVV10 relaxation, 4 runs (12 atoms): from 9 s (60 k-points, 4 steps) to 21 s (5×5×5 k-mesh, 7 steps) on 16 vCPUs (AMD EPYC), summing to 51 s.", "r²SCAN+rVV10 single point with band energies (12 atoms, 243 k-points, bands at 101 k-points): 12 s on 16 vCPUs (AMD EPYC).", "r²SCAN+rVV10 single point with density of states (12 atoms, 4×4×4 k-mesh, 8×8×8 k-mesh for the density of states): 8 s on 16 vCPUs (AMD EPYC).", "r²SCAN+rVV10+SOC single point with density of states (12 atoms, 4×4×4 k-mesh, 8×8×8 k-mesh for the density of states): 19 s on 16 vCPUs (AMD EPYC).", "Together these used 45 vCPU-minutes."]}}